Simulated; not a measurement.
{"formula": "Ag2HgGeSe3S", "space_group": "Cm", "property": "quasiparticle band gap", "method": {"name": "G₀W₀ from HSE06 with the DFT code's correction for the incomplete basis, without phonons or spin–orbit coupling, but for the values that name the coupling", "program": "The DFT code, with the basis correction from", "known_error": "In our tests on 27 compounds of Ag, G₀W₀ from HSE06 with the basis correction and the self-energy's diagonal alone missed 14 measured band gaps by 0.3 eV on average (by 11% in the median) and by 0.8 at worst, and was too wide in 13 and too narrow in 1. It lay from 0.01 eV above to 1.25 eV above the 13 measured optical gaps, which excitons can lower, and differed from them by 20% in the median. Spin–orbit coupling was included in 1 of those tests."}, "notes": ["For the gap with spin–orbit coupling, each band edge is moved as the coupling moves it in r²SCAN."], "caution": "The crystal's structure or ground state is in some doubt; see the notes after the results.", "structure": {"cell": {"a": 8.222, "b": 8.218, "c": 7.162, "beta": 124.41}, "sites": [["Ag", "4b", 0, 0.2248, 0], ["Hg", "2a", 0.5645, 0, 0.491], ["Ge", "2a", 1.0341, 0, 0.4804], ["Se", "2a", 0.6822, 0, 0.2178], ["Se", "4b", 0.1244, 0.2282, 0.7251], ["S", "2a", 0.1595, 0, 0.2761]], "relaxed_in": "r²SCAN+rVV10", "starting_structure": "a calculated one from the Open Quantum Materials Database"}, "values": {"band_gap_eV": 1.18, "gap_type": "direct", "valence_top_at": "Γ", "conduction_bottom_at": "Γ", "least_direct_gap_eV": 1.18, "numerical_error_eV": 0.25, "quasiparticle_weight_at_valence_top": 0.77, "quasiparticle_weight_at_conduction_bottom": 0.79, "gap_between_the_same_states_in_HSE06_eV": 0.83, "gap_between_the_same_states_with_bare_exchange_eV": 5.9, "band_gap_with_spin_orbit_eV": 1.17, "least_direct_gap_with_spin_orbit_eV": 1.17}, "ground_state": {"method": "r²SCAN+rVV10", "program": "dft", "energy_above_hull_meV_per_atom": 24, "band_gap_eV": 0.3, "band_gap_with_spin_orbit_eV": 0.28, "magnetic_order": "none"}, "notes_on_the_results": {"notes": ["On 72 k-points, with the screening and the empty bands cut off at 100 eV, G₀W₀'s gap is an unconverged 0.97 eV between the final edge states. Extrapolating the mesh, from 32 and 72 points, changes that by +0.04 eV. The DFT code's own correction for the incomplete basis, taken from two further runs on that finer mesh, one without it and one with it and with the program's own choice of bands and screening cutoff, changes it by +0.18 eV. The numerical error is about ±0.25 eV, mostly from the basis. The basis's share of that error isn't measured for this crystal, but is taken as 40% of the correction, and at least 0.25 eV.", "The compact d levels of Ag converge very slowly with the basis in GW, so where they form a band edge, the gap rests on the DFT code's correction for that basis, and may be off by a few tenths of an eV.", "Spin–orbit coupling changes r²SCAN's gap by under 0.02 eV.", "With the coupling, r²SCAN's least direct gap is 0.31 eV. Its bands are taken not to be inverted, since the states on the gap's two sides don't exchange their weights on the elements.", "As is usual, this G₀W₀ takes only the self-energy's diagonal, and linearises the quasiparticle equation. The weights Z are from the runs without the basis correction.", "The DFT code gives the quasiparticle levels and their correction for the basis, and our own scripts extrapolate them in k-points and interpolate them onto a denser mesh of k-points.", "The remaining notes are on the crystal's structure and ground state.", "The crystal's relaxation moved far from the starting structure."]}, "run_times": {"this_property": ["G₀W₀@HSE06 quasiparticle energies with their ground state (8 atoms, 32 k-points, 516 bands, 100 eV screening cutoff): 53 s on 16 vCPUs (AMD EPYC).", "G₀W₀@HSE06 quasiparticle energies with their ground state (8 atoms, 72 k-points, 516 bands, 100 eV screening cutoff): 67 s on 60 vCPUs (Intel Xeon).", "r²SCAN+rVV10 single point with band energies, 2 runs (8 atoms, 128 k-points): 12 s (bands at 2 k-points) and 23 s (bands at 30 k-points) on 4 vCPUs (Intel Xeon 6975P-C).", "G₀W₀@HSE06 quasiparticle energies without the basis correction, with their ground state (8 atoms, 72 k-points, 516 bands, 100 eV screening cutoff): 19 min on 4 vCPUs (Intel Xeon).", "G₀W₀@HSE06 quasiparticle energies with the basis correction, with their ground state (8 atoms, 72 k-points, 331 bands, 100 eV screening cutoff): 15 min on 4 vCPUs (Intel Xeon).", "r²SCAN single point, 2 runs (8 atoms): 11 s (60 k-points) and 22 s (200 k-points) on 4 vCPUs (AMD EPYC).", "r²SCAN single point with band energies (8 atoms, 128 k-points, bands at 172 k-points): 17 s on 16 vCPUs (AMD EPYC).", "r²SCAN single point with band energies, 3 runs (8 atoms): from 12 s (128 k-points, bands at 2 k-points) to 21 s (75 k-points, bands at 8 k-points) on 4 vCPUs, summing to 46 s.", "r²SCAN+SOC single point with band energies (8 atoms, 75 k-points, with a search for the band edges over many further k-points): 4.5 min on 4 vCPUs (AMD EPYC 7R43).", "r²SCAN+SOC single point with band energies (8 atoms, 75 k-points, bands at 8 k-points): 34 s on 16 vCPUs (AMD EPYC).", "Together these used 4.2 vCPU-hours."]}}